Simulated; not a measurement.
{"series": "recombinative desorption, as the site changes (reaction: H* + H* → H₂(g); crystal: Ge; face: (001)-2×1; cover of the other sites: H)", "what_changes": "the site", "about": "These values are gathered from the members' own records, and the series may have further members that aren't given here. A pair of members is compared in the methods that have both. The methods disagree on it if two put it in opposite orders, each by more than any stated margin, and it's otherwise too close to tell if one is within that margin. Signs are counted likewise. A percentage is null where the mean size is within the margin. Agreement between methods doesn't show that they're right.", "quantities": [{"quantity": "the barrier from the lowest earlier minimum on the surface to the saddle, in eV", "methods_and_checks": ["Plane-wave PAW DFT on slabs in the DFT code, with no zero-point terms. A learned potential proposed the structures, r²SCAN+rVV10 converged them, and any other method is a single point on those. This sort of step missed our check against measurements. Against 6 measured barriers to the desorption of H₂ from Si, Ge and diamond, and of HCl and HBr from Ge, with zero-point terms added and the lowest of our mechanisms for each, r²SCAN+rVV10 was off by 0.33 eV on average (15% of their mean size), and too high in 4. On the same structures the error was 0.34 eV (15%) in HSE06-D3(BJ), 0.43 eV (19%) in rev-vdW-DF2, 0.49 eV (21%) in RPBE. Of 8 differences over 0.3 eV between those cases, r²SCAN+rVV10 had the right sign in 8, and was off by 0.63 eV (39%) on average. Most of the references rest on desorption peaks with an assumed prefactor, and are uncertain by about 15%. The largest misses, on diamond, are each for one mechanism. RPBE has no dispersion term, so can put a state that dispersion binds, as it does a large adsorbed molecule, far too high. The methods' agreement is therefore also counted without it. A value “on a cluster” is a hybrid's on the slab, corrected to the named method on a cluster that is cut from it, and so isn't independent of that hybrid's."], "members": [{"member": "at facing atoms of two dimer rows (Ge–H and Ge–H)", "r²SCAN+rVV10": 2.13, "HSE06-D3(BJ)": 2.2, "rev-vdW-DF2": 1.7, "RPBE": 1.78, "ωB97M-V on a cluster": 2.73}, {"member": "at neighbouring atoms of two dimers in one row (Ge–H and Ge–H)", "r²SCAN+rVV10": 1.66, "HSE06-D3(BJ)": 1.72, "rev-vdW-DF2": 1.33, "RPBE": 1.4, "ωB97M-V on a cluster": 2.23}, {"member": "at the two atoms of one dimer (Ge–H and Ge–H)", "r²SCAN+rVV10": 2.14, "HSE06-D3(BJ)": 2.2, "rev-vdW-DF2": 1.83, "RPBE": 1.91, "ωB97M-V on a cluster": 2.53}, {"member": "with both atoms from the first of two neighbouring top atoms that aren't dimerised (GeH–H and GeH–H)", "note": "Its own record lists a doubt.", "r²SCAN+rVV10": 1.66, "CCSD(T) on a cluster": 1.83, "HSE06-D3(BJ)": 1.73, "rev-vdW-DF2": 1.5, "RPBE": 1.56, "ωB97M-V": 1.83}, {"member": "with one atom from each of two neighbouring top atoms that aren't dimerised (GeH–H and GeH–H)", "r²SCAN+rVV10": 2.08, "HSE06-D3(BJ)": 2.12, "rev-vdW-DF2": 1.83, "RPBE": 1.84}], "agreement": {"margin": 0.03, "all methods but RPBE and ωB97M-V on a cluster and CCSD(T) on a cluster": {"on_each_member's_sign": {"agree": 5, "disagree": 0}, "on_each_pair's_order": {"agree": 6, "disagree": 1, "too_close_to_tell": 3}}, "all methods": {"on_each_member's_sign": {"agree": 5, "disagree": 0}, "on_each_pair's_order": {"agree": 6, "disagree": 2, "too_close_to_tell": 2}}, "HSE06-D3(BJ) against r²SCAN+rVV10": {"on_each_member's_sign": {"agree": 5, "disagree": 0}, "on_each_pair's_order": {"agree": 8, "disagree": 0, "too_close_to_tell": 2}, "mean_difference": 0.06, "mean_absolute_difference_as_percent_of_the_mean_size": 3.1, "mean_absolute_difference_in_changes_between_members_as_percent_of_their_mean_size": 4.9}, "rev-vdW-DF2 against r²SCAN+rVV10": {"on_each_member's_sign": {"agree": 5, "disagree": 0}, "on_each_pair's_order": {"agree": 6, "disagree": 1, "too_close_to_tell": 3}, "mean_difference": -0.296, "mean_absolute_difference_as_percent_of_the_mean_size": 15.3, "mean_absolute_difference_in_changes_between_members_as_percent_of_their_mean_size": 43.4}, "RPBE against r²SCAN+rVV10": {"on_each_member's_sign": {"agree": 5, "disagree": 0}, "on_each_pair's_order": {"agree": 7, "disagree": 1, "too_close_to_tell": 2}, "mean_difference": -0.236, "mean_absolute_difference_as_percent_of_the_mean_size": 12.2, "mean_absolute_difference_in_changes_between_members_as_percent_of_their_mean_size": 37.1}, "ωB97M-V on a cluster against r²SCAN+rVV10": {"on_each_member's_sign": {"agree": 3, "disagree": 0}, "on_each_pair's_order": {"agree": 2, "disagree": 0, "too_close_to_tell": 1}, "mean_difference": 0.52, "mean_absolute_difference_as_percent_of_the_mean_size": 26.3, "mean_absolute_difference_in_changes_between_members_as_percent_of_their_mean_size": 43.8}}}, {"quantity": "the largest rise on the whole way from the reactants to the products, any desorption included, in eV", "methods_and_checks": ["Plane-wave PAW DFT on slabs in the DFT code, with no zero-point terms. A learned potential proposed the structures, r²SCAN+rVV10 converged them, and any other method is a single point on those. This sort of step missed our check against measurements. Against 6 measured barriers to the desorption of H₂ from Si, Ge and diamond, and of HCl and HBr from Ge, with zero-point terms added and the lowest of our mechanisms for each, r²SCAN+rVV10 was off by 0.33 eV on average (15% of their mean size), and too high in 4. On the same structures the error was 0.34 eV (15%) in HSE06-D3(BJ), 0.43 eV (19%) in rev-vdW-DF2, 0.49 eV (21%) in RPBE. Of 8 differences over 0.3 eV between those cases, r²SCAN+rVV10 had the right sign in 8, and was off by 0.63 eV (39%) on average. Most of the references rest on desorption peaks with an assumed prefactor, and are uncertain by about 15%. The largest misses, on diamond, are each for one mechanism. RPBE has no dispersion term, so can put a state that dispersion binds, as it does a large adsorbed molecule, far too high. The methods' agreement is therefore also counted without it. A value “on a cluster” is a hybrid's on the slab, corrected to the named method on a cluster that is cut from it, and so isn't independent of that hybrid's."], "members": [{"member": "at facing atoms of two dimer rows (Ge–H and Ge–H)", "r²SCAN+rVV10": 2.13, "HSE06-D3(BJ)": 2.2, "rev-vdW-DF2": 1.7, "RPBE": 1.78, "ωB97M-V on a cluster": 2.73}, {"member": "at neighbouring atoms of two dimers in one row (Ge–H and Ge–H)", "r²SCAN+rVV10": 1.66, "HSE06-D3(BJ)": 1.72, "rev-vdW-DF2": 1.33, "RPBE": 1.4, "ωB97M-V on a cluster": 2.23}, {"member": "at the two atoms of one dimer (Ge–H and Ge–H)", "r²SCAN+rVV10": 2.14, "HSE06-D3(BJ)": 2.2, "rev-vdW-DF2": 1.83, "RPBE": 1.91, "ωB97M-V on a cluster": 2.53}, {"member": "with both atoms from the first of two neighbouring top atoms that aren't dimerised (GeH–H and GeH–H)", "note": "Its own record lists a doubt.", "r²SCAN+rVV10": 1.66, "CCSD(T) on a cluster": 1.83, "HSE06-D3(BJ)": 1.73, "rev-vdW-DF2": 1.5, "RPBE": 1.56, "ωB97M-V": 1.83}, {"member": "with one atom from each of two neighbouring top atoms that aren't dimerised (GeH–H and GeH–H)", "r²SCAN+rVV10": 2.08, "HSE06-D3(BJ)": 2.12, "rev-vdW-DF2": 1.83, "RPBE": 1.84}], "agreement": {"margin": 0.03, "all methods but RPBE and ωB97M-V on a cluster and CCSD(T) on a cluster": {"on_each_member's_sign": {"agree": 5, "disagree": 0}, "on_each_pair's_order": {"agree": 6, "disagree": 1, "too_close_to_tell": 3}}, "all methods": {"on_each_member's_sign": {"agree": 5, "disagree": 0}, "on_each_pair's_order": {"agree": 6, "disagree": 2, "too_close_to_tell": 2}}, "HSE06-D3(BJ) against r²SCAN+rVV10": {"on_each_member's_sign": {"agree": 5, "disagree": 0}, "on_each_pair's_order": {"agree": 8, "disagree": 0, "too_close_to_tell": 2}, "mean_difference": 0.06, "mean_absolute_difference_as_percent_of_the_mean_size": 3.1, "mean_absolute_difference_in_changes_between_members_as_percent_of_their_mean_size": 4.9}, "rev-vdW-DF2 against r²SCAN+rVV10": {"on_each_member's_sign": {"agree": 5, "disagree": 0}, "on_each_pair's_order": {"agree": 6, "disagree": 1, "too_close_to_tell": 3}, "mean_difference": -0.296, "mean_absolute_difference_as_percent_of_the_mean_size": 15.3, "mean_absolute_difference_in_changes_between_members_as_percent_of_their_mean_size": 43.4}, "RPBE against r²SCAN+rVV10": {"on_each_member's_sign": {"agree": 5, "disagree": 0}, "on_each_pair's_order": {"agree": 7, "disagree": 1, "too_close_to_tell": 2}, "mean_difference": -0.236, "mean_absolute_difference_as_percent_of_the_mean_size": 12.2, "mean_absolute_difference_in_changes_between_members_as_percent_of_their_mean_size": 37.1}, "ωB97M-V on a cluster against r²SCAN+rVV10": {"on_each_member's_sign": {"agree": 3, "disagree": 0}, "on_each_pair's_order": {"agree": 2, "disagree": 0, "too_close_to_tell": 1}, "mean_difference": 0.52, "mean_absolute_difference_as_percent_of_the_mean_size": 26.3, "mean_absolute_difference_in_changes_between_members_as_percent_of_their_mean_size": 43.8}}}, {"quantity": "the reaction energy, in eV", "methods_and_checks": ["Plane-wave PAW DFT on slabs in the DFT code, with no zero-point terms. A learned potential proposed the structures, r²SCAN+rVV10 converged them, and any other method is a single point on those. This sort of step missed our check against measurements. Against 6 measured barriers to the desorption of H₂ from Si, Ge and diamond, and of HCl and HBr from Ge, with zero-point terms added and the lowest of our mechanisms for each, r²SCAN+rVV10 was off by 0.33 eV on average (15% of their mean size), and too high in 4. On the same structures the error was 0.34 eV (15%) in HSE06-D3(BJ), 0.43 eV (19%) in rev-vdW-DF2, 0.49 eV (21%) in RPBE. Of 8 differences over 0.3 eV between those cases, r²SCAN+rVV10 had the right sign in 8, and was off by 0.63 eV (39%) on average. Most of the references rest on desorption peaks with an assumed prefactor, and are uncertain by about 15%. The largest misses, on diamond, are each for one mechanism. RPBE has no dispersion term, so can put a state that dispersion binds, as it does a large adsorbed molecule, far too high. The methods' agreement is therefore also counted without it. A value “on a cluster” is a hybrid's on the slab, corrected to the named method on a cluster that is cut from it, and so isn't independent of that hybrid's."], "members": [{"member": "at facing atoms of two dimer rows (Ge–H and Ge–H)", "r²SCAN+rVV10": 1.68, "HSE06-D3(BJ)": 1.74, "rev-vdW-DF2": 1.46, "RPBE": 1.33}, {"member": "at neighbouring atoms of two dimers in one row (Ge–H and Ge–H)", "r²SCAN+rVV10": 1.65, "HSE06-D3(BJ)": 1.67, "rev-vdW-DF2": 1.18, "RPBE": 1.08, "ωB97M-V on a cluster": 1.8}, {"member": "at the two atoms of one dimer (Ge–H and Ge–H)", "r²SCAN+rVV10": 1.41, "HSE06-D3(BJ)": 1.4, "rev-vdW-DF2": 0.97, "RPBE": 0.86, "ωB97M-V on a cluster": 1.51}, {"member": "with both atoms from the first of two neighbouring top atoms that aren't dimerised (GeH–H and GeH–H)", "note": "Its own record lists a doubt.", "r²SCAN+rVV10": 0.91, "CCSD(T) on a cluster": 1.14, "HSE06-D3(BJ)": 0.95, "rev-vdW-DF2": 0.57, "RPBE": 0.43, "ωB97M-V": 1.11}, {"member": "with one atom from each of two neighbouring top atoms that aren't dimerised (GeH–H and GeH–H)", "r²SCAN+rVV10": -0.02, "HSE06-D3(BJ)": 0.02, "rev-vdW-DF2": -0.12, "RPBE": -0.29, "ωB97M-V on a cluster": 0.06}], "agreement": {"margin": 0.03, "all methods but RPBE and ωB97M-V on a cluster and CCSD(T) on a cluster": {"on_each_member's_sign": {"agree": 4, "disagree": 0, "too_close_to_tell": 1}, "on_each_pair's_order": {"agree": 9, "disagree": 0, "too_close_to_tell": 1}}, "all methods": {"on_each_member's_sign": {"agree": 4, "disagree": 1}, "on_each_pair's_order": {"agree": 9, "disagree": 0, "too_close_to_tell": 1}}, "HSE06-D3(BJ) against r²SCAN+rVV10": {"on_each_member's_sign": {"agree": 4, "disagree": 0, "too_close_to_tell": 1}, "on_each_pair's_order": {"agree": 9, "disagree": 0, "too_close_to_tell": 1}, "mean_difference": 0.03, "mean_absolute_difference_as_percent_of_the_mean_size": 3.0, "mean_absolute_difference_in_changes_between_members_as_percent_of_their_mean_size": 3.9}, "rev-vdW-DF2 against r²SCAN+rVV10": {"on_each_member's_sign": {"agree": 4, "disagree": 0, "too_close_to_tell": 1}, "on_each_pair's_order": {"agree": 9, "disagree": 0, "too_close_to_tell": 1}, "mean_difference": -0.314, "mean_absolute_difference_as_percent_of_the_mean_size": 27.7, "mean_absolute_difference_in_changes_between_members_as_percent_of_their_mean_size": 23.2}, "RPBE against r²SCAN+rVV10": {"on_each_member's_sign": {"agree": 4, "disagree": 0, "too_close_to_tell": 1}, "on_each_pair's_order": {"agree": 9, "disagree": 0, "too_close_to_tell": 1}, "mean_difference": -0.444, "mean_absolute_difference_as_percent_of_the_mean_size": 39.2, "mean_absolute_difference_in_changes_between_members_as_percent_of_their_mean_size": 19.3}, "ωB97M-V on a cluster against r²SCAN+rVV10": {"on_each_member's_sign": {"agree": 2, "disagree": 0, "too_close_to_tell": 1}, "on_each_pair's_order": {"agree": 3, "disagree": 0}, "mean_difference": 0.11, "mean_absolute_difference_as_percent_of_the_mean_size": 10.7, "mean_absolute_difference_in_changes_between_members_as_percent_of_their_mean_size": 4.2}}}]}